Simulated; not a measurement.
{"formula": "BaZnF4", "space_group": "Cmc2_1", "property": "point defect", "of": {"defect": "interstitial H"}, "method": {"name": "DD-RSH-CAM supercell at one k-point, with the atoms held where r²SCAN left them after a search in PBEsol, and corrected for its size", "program": "VASP 6.6.1, with our DFT code for the band gap and the permittivities, and pydefect 0.10.1 for the correction", "known_error": "Hydrogen's levels were 0.13 eV from measured ones on average in eight semiconductors, though in wide gaps it came out deep where a shallow state is also seen."}, "notes": ["Charges from +1 to −1 were calculated, in a supercell of 48 atoms whose images lie 9.5 Å apart. There, at one mean-value k-point, away from Γ, VASP relaxed twelve defect structures with PBEsol, and then, with r²SCAN, the best at each charge that the defect held. A relaxation stops, often at its first step in the second functional, once it is predicted to gain under 4 meV more in the first or 8 meV in the second, and that gain is counted. One that runs out of steps may have up to 50 meV left. The size correction (after Kumagai and Oba) uses a static permittivity of 9.7 to 16.3 by axis.", "VASP then ran DD-RSH-CAM on four of the defect's structures and on the perfect cell, with the atoms held. Those are the states that were stable in r²SCAN or might become so, and the hybrid hasn't tested any other charge. The valence-band top is the perfect cell's highest level, moved by r²SCAN's step from its k-point to the true top, and the gap of 11.2 eV is DD-RSH-CAM's by our DFT code. DD-RSH-CAM's share of exact exchange falls from 100% at short range to 42% at long range, which is the inverse of the crystal's electronic permittivity, and is half way between at 0.3 Å.", "Only its likeliest places were calculated, so a lower one may have been missed. Only the nearest neighbours are listed, so longer bonds may be left out.", "In our tests on seven alkali halides, DD-RSH-CAM's gap was within 0.45 eV of the measured one in five, and 0.8 and 1.3 eV too wide in the two fluorides. So this gap may be too wide, and levels may lie nearer one edge or both than is given.", "The remaining notes are on the crystal's structure and ground state.", "The gap of a halide in r²SCAN is typically 25 to 35% too narrow, by our tests."], "caution": "Some of these results are doubtful; see the notes after them.", "structure": {"cell": {"a": 4.212, "b": 14.497, "c": 5.823}, "sites": [["Ba", "4a", 0, 0.1463, 0], ["Zn", "4a", 0, 0.4122, 0.0375], ["F", "4a", 0, 0.0777, 0.5483], ["F", "4a", 0, 0.3012, 0.2394], ["F", "4a", 0, 0.3312, 0.767], ["F", "4a", 0, 0.4718, 0.3615]], "relaxed_in": "r²SCAN", "starting_structure": "a measured one from the Crystallography Open Database"}, "values": {"host_band_gap_eV": 11.19, "stable_charges": [1, -1], "transition_levels": [{"charges": "+1/-1", "above_valence_band_eV": 7.86, "below_conduction_band_eV": 3.32}]}, "ground_state": {"method": "r²SCAN", "program": "our DFT code", "energy_above_hull_meV_per_atom": 2, "magnetic_order": "none"}, "notes_on_the_results": {"notes": ["As the Fermi level rises through the gap, the defect's charge goes from +1 to −1. (+1/−1) lies 7.86 eV above the valence-band top and 3.32 eV below the conduction-band bottom. It takes more than one electron at once (negative U), and there the charge 0 lies 1.81 eV higher.", "Counting from the valence-band top, the study from r²SCAN's energies, in HSE06's gap of 7.1 eV, has (+1/−1) at 4.83 eV. That puts (+1/−1) 2.30 eV below HSE06's conduction-band bottom.", "At a charge of +1, it has 2 F at 1.08 to 1.19 Å. At a charge of −1, it has 1 Zn at 1.59 Å, and 2 F atoms have moved 1.0 to 1.1 Å away from it.", "At a charge of +1, DD-RSH-CAM leaves a force of 1.1 eV/Å, net of any in the perfect cell, on an atom, so that state might gain up to some tenths of an eV by relaxing.", "At a charge of −1 at least one starting structure didn't settle, or rearranged the whole cell, and is left out."]}, "run_times": {"this_property": ["Our DFT code, r²SCAN DFPT permittivity and Born charges with their ground state (12 atoms, 48 k-points, further k-points of its own for the field's response): 9 s on 16 vCPUs (AMD EPYC).", "Our DFT code, RPA@r²SCAN dielectric matrix at one q-point with its ground state (12 atoms, 6 k-points, 742 empty bands, 150 eV screening cutoff): 25 s on 16 vCPUs (AMD EPYC).", "Our DFT code, DD-RSH-CAM single point (12 atoms, 36 k-points): 34 s on 16 vCPUs (AMD EPYC).", "Our DFT code, DD-RSH-CAM's screened stand-in single point with band energies (12 atoms, 36 k-points, bands at 3 k-points): 61 s on 16 vCPUs (AMD EPYC).", "Our DFT code, r²SCAN single point (12 atoms, 48 k-points): 11 s on 4 vCPUs (AMD EPYC).", "Our DFT code, HSE06 single point with band energies (12 atoms, 36 k-points, bands at 3 k-points): 51 s on 16 vCPUs (AMD EPYC).", "Our DFT code, r²SCAN single point with band energies (12 atoms, 135 k-points, bands at 4 k-points): 13 s on 4 vCPUs (AMD EPYC).", "Our DFT code, r²SCAN DFPT Γ-point phonons, permittivity and Born charges with their ground state (12 atoms, 48 k-points, further k-points of its own for the field's response): 24 s on 16 vCPUs (AMD EPYC).", "pydefect, finite-size charge corrections, 18 runs: 2 to 3 s each on 4 vCPUs (AMD EPYC), summing to 37 s.", "Its runs, timed or not, include those on the perfect crystal, and the semilocal search for the defect's structures."]}}